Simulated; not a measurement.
{"formula": "Zn4P6N12Se", "space_group": "I-43m", "property": "surface energy and band edges", "of": {"face": "(1 0 0)", "terminations": ["4 N, with 2 Zn at 0.25 Å beneath it as cut", "2 N, with P4Se at 0.72 Å beneath it as cut"]}, "method": {"name": "r²SCAN on a slab, with HSE06 for the band edges that are marked so", "program": "dft", "known_error": "In our tests on ten faces, ionisation energies were on average 0.4 eV off in HSE06 and 0.8 in r²SCAN, and up to 1.1 and 1.7 too low (MgO), and seven faces' affinities 0.3 and 0.4 eV off on average, and up to 0.9 and 1.2; the surface energy is untested."}, "notes": ["The band edges given are the crystal's own.", "Broken P–N bonds may be left dangling, and a face that rebonds can have a far lower energy and other band edges.", "The surface stress is rough: in our test on one face of a metal, it went from 0.8 to 1.9 N/m with the mesh and the thickness.", "The cut breaks 5.9 P–N (1.63 Å), 3.0 Zn–N (2.02 Å) and 3.0 Zn–Se (2.45 Å) bonds per nm², for the two new faces together.", "The slab's two sides differ, so its energy and stress are their means, and any pair of numbers is in the order of the terminations.", "The slab is bare and stoichiometric. A learned potential (PET-OMat) chose its cut and starting positions, from which r²SCAN relaxed it, with its middle held. A reconstruction may have been missed.", "The remaining notes are on the crystal's structure and ground state.", "The gap in r²SCAN is typically 20 to 30% too narrow, by our tests."], "caution": "Some of these results are doubtful; see the notes after them.", "values": {"mean_surface_energy_J_per_m2": 2.43, "ionisation_energy_eV": [7.23, 7.56], "electron_affinity_eV": [2.4, 2.73], "ionisation_energy_hse06_eV": [7.63, 8.35], "electron_affinity_hse06_eV": [1.77, 2.49], "work_function_eV": [6.18, 6.51], "mean_tensile_surface_stress_averaged_over_directions_N_per_m": -0.6, "outer_atoms_move_out_from_slab_middle_A": [{"N": {"least": -0.45, "greatest": 0.21}}, {"N": -0.01}]}, "structure": {"cell": {"a": 8.226}, "sites": [["Zn", "8c", 0.1716, 0.1716, 0.1716], ["P", "12d", 0.25, 0.5, 0], ["N", "24g", 0.141, 0.141, 0.4128], ["Se", "2a", 0, 0, 0]], "relaxed_in": "r²SCAN", "starting_structure": "a calculated one from the Open Quantum Materials Database", "slab": {"atoms": 115, "thickness_A": 20.6, "surface_cell": {"a": 8.23, "b": 8.23, "gamma": 90.0}}}, "ground_state": {"method": "r²SCAN", "program": "dft", "energy_above_hull_meV_per_atom": 0, "magnetic_order": "none"}, "notes_on_the_results": {"notes": ["Relaxing forms new N–N bonds of 1.65 Å.", "It moves N atoms by up to 1.1 Å, so the values are of a face that has rearranged, and may no longer end as it was cut.", "The slab has no gap, because its faces have states of their own or charge passes between them. Moments or a larger reconstruction could open a gap and lower the energy.", "HSE06 was run on a mesh that is coarse for a slab with no gap, so its band edges are less sure.", "The surface stress isn't converged with thickness: a thinner slab gives -0.4 N/m.", "Another cut of this face gives 2.11 J/m²."]}, "run_times": {"this_property": ["The learned potential PET-OMat, first guess at the structure, which DFT may not use (23 atoms): 7 s on 4 vCPUs (AMD EPYC).", "The learned potential PET-OMat, screening and relaxations of candidate slabs, 5 runs: from 2.7 min (at most 128 atoms, 1 face) to 7.6 min (at most 200 atoms, 2 faces) on 16 vCPUs, summing to 24 min.", "r²SCAN single point, 22 runs: from 18 s (92 atoms, 2 k-points, cell with vacuum) to 7.1 min (138 atoms, 40 k-points, cell with vacuum) on 16 vCPUs (AMD EPYC), summing to 48 min.", "r²SCAN single point, 5 runs: from 12 s (23 atoms, 54 k-points) to 73 s (46 atoms, 30 k-points) on 4 vCPUs (AMD EPYC), summing to 3.1 min.", "r²SCAN relaxation in a fixed cell, 10 runs (cell with vacuum): from 31 s (69 atoms, 4 k-points, 7 steps) to 14 min (115 atoms, 25 k-points, 16 steps) on 16 vCPUs (AMD EPYC), summing to 40 min.", "HSE06 single point with band energies (23 atoms, 3×3×3 k-mesh, bands at 4 k-points): 37 s on 16 vCPUs (AMD EPYC).", "r²SCAN single point with band energies (23 atoms, 3×3×3 k-mesh, bands at 1 k-point): 8 s on 4 vCPUs (AMD EPYC).", "r²SCAN single point with band energies, 2 runs (cell with vacuum): 95 s (115 atoms, 9 k-points, bands at 16 k-points) and 3.3 min (138 atoms, 6 k-points, bands at 17 k-points) on 16 vCPUs (AMD EPYC).", "HSE06 single point, 3 runs (cell with vacuum): from 15 min (69 atoms, 4 k-points) to 1.7 h (69 atoms, 9 k-points) on 16 vCPUs (AMD EPYC), summing to 2.3 h.", "HSE06 single point (92 atoms, 6 k-points, cell with vacuum): 82 min on 32 vCPUs (AMD EPYC).", "Together these used 112 vCPU-hours.", "These runs were for 6 cuts of its faces together."]}}